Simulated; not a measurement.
{"formula": "K4La3PuTe8", "space_group": "R-3m", "property": "magnetic ground state among collinear orders", "method": {"name": "r²SCAN+rVV10", "program": "dft", "known_error": "On compounds of Ce, Yb and the actinides in our tests, it told rightly whether a magnet has a net moment or is an antiferromagnet in 29 of 41, and gave moments to 30 of 43 that have no magnetic order."}, "notes": ["The moments are spins alone, and a site's is that within a sphere whose radius is about 0.4 of its atom's shortest bond.", "The values with spin–orbit coupling rest on a further run, with no atom moved and the spins started along c. All the others leave it out. A small change in an actinide's spin doesn't show that the coupling matters little.", "A partly filled 5f shell has several states in r²SCAN, and a calculation can end in one that is up to 0.1 eV per atom above the lowest, with another gap and another ranking of the magnetic orders.", "The moments on plutonium are the spins alone, without the orbital moment, which opposes the spin and is usually as large or larger. The real moments on plutonium, and their order, may be quite different, or they may vanish. With five 5f electrons plutonium's real moment is about 1 μB at most, and with six it is zero, so a larger spin here doesn't mean a larger real moment.", "With moments on an open 5f shell, the gap in r²SCAN+rVV10 was typically one to two thirds of HSE06's in our tests, both without spin–orbit coupling, which may narrow them."], "caution": "Some of these results are doubtful; see the notes after them.", "structure": {"cell": {"a": 9.323, "c": 24.19}, "sites": [["K", "3a", 0, 0, 0], ["K", "9e", 0.5, 0, 0], ["La", "9d", 0.5, 0, 0.5], ["Pu", "3b", 0, 0, 0.5], ["Te", "6c", 0, 0, 0.2406], ["Te", "18h", 0.164, 0.836, 0.5727]], "relaxed_in": "r²SCAN+rVV10", "starting_structure": "a calculated one from the Alexandria database"}, "values": {"magnetic_order": "ferromagnetic", "kind_of_order_is_decided_in_this_method": false, "net_moment_μB_per_formula_unit": 5.0, "magnetisation_T": 0.096, "site_moments_μB": {"Pu": 4.98}, "with_spin_orbit": {"sizes_of_spin_moments_μB": {"Pu": 4.8}, "net_spin_moment_μB_per_formula_unit": 4.86}, "without_it_on_the_same_k_points": {"sizes_of_spin_moments_μB": {"Pu": 4.98}, "net_spin_moment_μB_per_formula_unit": 5.0}, "list_of_orders_from_another_structure_or_filling": [{"order": "spins opposed in none of the Pu–Pu pairs at 9.31 Å, all at 9.33 Å and none at 9.69 Å", "energy_meV_per_magnetic_atom": -0.9}, {"order": "spins opposed in none of the Pu–Pu pairs at 9.31 Å, none at 9.33 Å and all at 9.69 Å", "energy_meV_per_magnetic_atom": -0.7}, {"order": "parallel spins", "energy_meV_per_magnetic_atom": 0}, {"order": "spins opposed in all of the Pu–Pu pairs at 9.31 Å, half at 9.33 Å and half at 9.69 Å", "energy_meV_per_magnetic_atom": 0.6}]}, "ground_state": {"method": "r²SCAN+rVV10", "program": "dft", "energy_above_hull_meV_per_atom": 1}, "notes_on_the_results": {"notes": ["Opposed spins lay about as low or lower in the rougher runs, and that order may not have been relaxed in the structure by which parallel spins then gained, so the kind of order isn't decided.", "By their coarse meshes of k-points, the list's energies can be several meV off.", "The runs in the list of orders had another structure, spin state or filling of the orbitals than the ground state, so their energies don't measure the coupling of its spins.", "This is the lowest state found from 11 collinear starts. The list's distances and energies, per Pu, are from rougher runs with fewer k-points, on one structure close to the final one. With the two compared states relaxed and with the full k-points, the best other state lies 1.4 meV per Pu higher. The list leaves out further states, from +1.9 up.", "Parallel spins gain 230 meV per Pu on leaving the crystal's symmetry, under which the electrons share a degenerate level's orbitals equally. That comes from filling some of those orbitals rather than others, together with the distortion, and mostly from the filling if the atoms hardly move.", "Spin–orbit coupling, which the search of orders leaves out, splits an f shell's levels by itself, so the real crystal may gain nothing by distorting."]}}